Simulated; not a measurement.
{"formula": "TlF", "space_group": "Pbcm", "property": "Seebeck coefficient against doping and temperature", "of": {"carriers": "holes"}, "method": {"name": "Boltzmann equation at a constant relaxation time, on r²SCAN's bands with spin–orbit coupling and without rVV10", "program": "The DFT code and BoltzTraP2 26.3.1", "known_error": "In our only tests with gaps over 1 eV in r²SCAN, on three oxides and TiCoSb, whose gaps reach 2.2 eV, it fell short of all 14 measured coefficients, typically by a third."}, "notes": ["BoltzTraP2 interpolated the bands from 500 k-points that symmetry leaves distinct, and misses further points near the edges by about 2 meV.", "Each mass is that of one parabolic band with as many holes and the same conductivity or Seebeck coefficient.", "The values without an axis are for grains of all orientations side by side.", "While one sign of carrier conducts, the coefficient depends on how the relaxation time changes with energy, and not on its length. The second set of values has scattering in proportion to the density of states, which in doped crystals missed measurements by more, nearly always falling short, and sometimes had the wrong sign.", "Doping only moves the Fermi level in the static crystal's bands, which is crude at 10²¹ per cm³. Phonon drag and polarons are left out, and whether the crystal can be so doped or so heated isn't calculated.", "The remaining notes are on the crystal's structure and ground state.", "Without spin–orbit coupling, the gap in r²SCAN+rVV10 of a halide of Tl or Pb is typically about 10% too narrow.", "With spin–orbit coupling a gap in r²SCAN+rVV10 is usually too narrow, so it needn't be nearer the real one than the gap without."], "caution": "Some of these results are doubtful; see the notes after them.", "structure": {"cell": {"a": 6.051, "b": 5.384, "c": 5.022}, "sites": [["Tl", "4d", 0.2384, 0.0132, 0.25], ["F", "4d", 0.3637, 0.5689, 0.25]], "relaxed_in": "r²SCAN+rVV10", "starting_structure": "a measured one from the Crystallography Open Database"}, "values": {"net_doping_per_cm3": [1e+18, 1e+19, 1e+20, 1e+21], "seebeck_coefficient_microvolt_per_K": {"300 K": [729, 531, 337, 169], "600 K": [831, 632, 435, 242], "900 K": [868, 669, 471, 273]}, "seebeck_coefficient_with_scattering_by_density_of_states_microvolt_per_K": {"300 K": [637, 439, 248, 99], "600 K": [765, 567, 371, 194], "900 K": [837, 639, 442, 254]}, "seebeck_coefficient_by_axis_microvolt_per_K": {"a": {"300 K": [727, 530, 335, 164], "600 K": [821, 623, 425, 231], "900 K": [855, 657, 459, 261]}, "b": {"300 K": [710, 512, 318, 152], "600 K": [812, 613, 416, 225], "900 K": [852, 654, 456, 260]}, "c": {"300 K": [774, 576, 381, 203], "600 K": [866, 668, 470, 272], "900 K": [894, 695, 497, 297]}}, "conductivity_over_relaxation_time_1e18_per_ohm_m_s": {"300 K": [0.012, 0.12, 1.2, 12], "600 K": [0.012, 0.12, 1.2, 11], "900 K": [0.011, 0.11, 1.1, 11]}, "conductivity_over_relaxation_time_by_axis_1e18_per_ohm_m_s": {"a": {"300 K": [0.011, 0.11, 1.1, 11], "600 K": [0.0098, 0.098, 0.98, 9.5], "900 K": [0.0086, 0.086, 0.86, 8.4]}, "b": {"300 K": [0.018, 0.18, 1.8, 16], "600 K": [0.015, 0.15, 1.4, 14], "900 K": [0.012, 0.12, 1.2, 12]}, "c": {"300 K": [0.0078, 0.078, 0.8, 9.5], "600 K": [0.01, 0.1, 1.0, 11], "900 K": [0.011, 0.11, 1.1, 11]}}, "fermi_level_below_the_valence_band_top_eV": {"300 K": [-0.15, -0.09, -0.02, 0.06], "600 K": [-0.36, -0.24, -0.12, 0.01], "900 K": [-0.59, -0.41, -0.23, -0.05]}, "conductivity_mass_in_electron_masses": {"300 K": [2.3, 2.3, 2.3, 2.3], "600 K": [2.4, 2.4, 2.4, 2.5], "900 K": [2.6, 2.6, 2.6, 2.7]}, "seebeck_mass_in_electron_masses": {"300 K": [6.2, 6.2, 6.3, 7.3], "600 K": [6.8, 6.8, 6.8, 6.8], "900 K": [6.0, 6.0, 6.0, 5.9]}, "highest_power_factor_over_relaxation_time_1e10_W_per_m_K2_s": {"300 K": 34, "600 K": 67, "900 K": 79}, "doping_at_that_power_factor_per_cm3": {"300 K": 1e+21, "600 K": 1e+21, "900 K": 1e+21}, "seebeck_coefficient_at_that_power_factor_microvolt_per_K": {"300 K": 169, "600 K": 242, "900 K": 273}, "gap_of_these_bands_eV": 3.0}, "ground_state": {"method": "r²SCAN+rVV10", "program": "dft", "energy_above_hull_meV_per_atom": 0, "magnetic_order": "none"}, "notes_on_the_results": {"notes": ["The bands have a gap of 3.00 eV, against a gap of 3.16 eV without spin–orbit coupling.", "Within 0.3 eV of their top, the valence bands have maxima at the zone-boundary point k = (0, 0.5, 0) (one valley, shared by 2 bands) and at the zone-boundary point k = (0.5, 0, 0) (one valley, 0.25 eV lower). Here k is in the reciprocal axes of the conventional cell. Valleys with a barrier of under 15 meV between them count as one.", "The highest power factor is sought among the dopings of 10¹⁷ to 10²¹ per cm³ that give the coefficient the carriers' own sign, and leave the Fermi level within 0.5 eV of the gap. At 300, 600 and 900 K it is still rising at one of those limits.", "The remaining notes are on the crystal's structure and ground state.", "Its volume ends 6% smaller than in the measured structure from which it began. The calculation leaves out thermal and zero-point expansion."]}, "run_times": {"this_property": ["r²SCAN single point, 2 runs (8 atoms): 6 s (54 k-points) and 8 s (240 k-points) on 4 vCPUs (AMD EPYC).", "r²SCAN single point with band energies, 5 runs (8 atoms, 54 k-points): from 6 s (bands at 38 k-points) to 11 s (bands at 95 k-points) on 4 vCPUs (AMD EPYC), summing to 37 s.", "r²SCAN+SOC single point with band energies, 4 runs (8 atoms, 54 k-points): from 8 s (bands at 54 k-points) to 30 s (bands at 256 k-points) on 16 vCPUs (AMD EPYC), summing to 70 s.", "BoltzTraP2, band interpolation and Boltzmann transport (8 atoms, 8 bands, 500 irreducible k-points): 15 s on 4 vCPUs (Intel Xeon).", "BoltzTraP2, band interpolation and search for valleys (8 atoms, 8 bands, 500 irreducible k-points): 17 s on 4 vCPUs (AMD EPYC).", "Together these used 24 vCPU-minutes."]}}